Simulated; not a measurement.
{"formula": "SrCa2BiN", "space_group": "P4/mmm", "property": "point defect", "of": {"defect": "interstitial H"}, "method": {"name": "HSE06 supercell at one k-point, with the atoms held where r²SCAN+rVV10 left them after a search in PBEsol, and corrected for its size", "program": "VASP 6.6.1, with our DFT code for the band gap and the permittivities, and pydefect 0.10.1 for the correction", "known_error": "Hydrogen's levels were 0.09 eV from measured ones on average in eight semiconductors."}, "notes": ["Charges from +1 to −1 were calculated, in a supercell of 50 atoms whose images lie 11.1 Å apart. There, at one mean-value k-point, away from Γ, VASP relaxed eleven defect structures with PBEsol, and then, with r²SCAN+rVV10, the best at each charge that the defect held. A relaxation stops, often at its first step in the second functional, once it is predicted to gain under 4 meV more in the first or 8 meV in the second, and that gain is counted. One that runs out of steps may have up to 50 meV left. The size correction (after Kumagai and Oba) uses a static permittivity of 24 to 31 by axis, from our DFT code's perturbation theory with r²SCAN. That functional gives this crystal a direct gap of only 0.51 eV, so the permittivity is a rough one, from a coarse k-mesh that avoids the points of high symmetry.", "Only its likeliest places were calculated, so a lower one may have been missed. Only the nearest neighbours are listed, so longer bonds may be left out.", "A shallow level's depth isn't the hybrid's own, since the model takes its mass and permittivity from the study in r²SCAN.", "The remaining notes are on the crystal's structure and ground state.", "The ground state's two gaps alone don't show whether spin–orbit coupling has inverted the bands.", "Without spin–orbit coupling, the gap in r²SCAN+rVV10 of a compound of Pb, Bi or Po can be far wider than the real one, as it is in PbTe and Bi₂Te₃.", "With spin–orbit coupling a gap in r²SCAN+rVV10 is usually too narrow, unless the bands are inverted, so it needn't be nearer the real one than the gap without."], "values": {"host_band_gap_eV": 0.83, "stable_charges": [1, 0], "transition_levels": [{"charges": "+1/0", "above_valence_band_eV": 0.83, "below_conduction_band_eV": 0.0, "kind": "shallow donor"}]}, "structure": {"cell": {"a": 4.905, "c": 5.155}, "sites": [["Sr", "1a", 0, 0, 0], ["Ca", "2e", 0, 0.5, 0.5], ["Bi", "1c", 0.5, 0.5, 0], ["N", "1b", 0, 0, 0.5]], "relaxed_in": "r²SCAN+rVV10", "starting_structure": "a calculated one from the Alexandria database"}, "ground_state": {"method": "r²SCAN+rVV10", "program": "our DFT code", "energy_above_hull_meV_per_atom": 20, "magnetic_order": "none"}, "notes_on_the_results": {"notes": ["VASP then ran HSE06 on two of the defect's structures and on the perfect cell, with the atoms held. Those are the states that were stable in r²SCAN or might become so, and the hybrid hasn't tested any other charge. The valence-band top is the perfect cell's highest level, moved by r²SCAN's step from its k-point to the true top, and the gap of 0.8 eV is HSE06's by our DFT code. These values leave out spin–orbit coupling, which narrows the ground state's gap by 0.30 eV.", "As the Fermi level rises through the gap, the defect's charge goes from +1 to 0. (+1/0) is shallow: no deeper state of its electron was found, and a hydrogen-like model with a calculated band mass of 0.23 free-electron masses binds it by under 0.01 eV. No negative state was found to be stable in the gap (though the crossing (+1/−1) lies only 0.07 eV inside the conduction band).", "Counting from the valence-band top, the study from r²SCAN+rVV10's energies, in the same gap, has (+1/−1) at 0.75 eV.", "At a charge of +1, it has 1 N at 1.05 Å."]}, "run_times": {"this_property": ["Our DFT code, r²SCAN single point, 2 runs (5 atoms): 6 s (5×5×5 k-mesh) and 8 s (320 k-points) on 4 vCPUs (AMD EPYC).", "Our DFT code, r²SCAN single point with band energies, 2 runs (5 atoms, 192 k-points): 6 s (bands at 3 k-points) and 10 s (bands at 113 k-points) on 4 vCPUs (AMD EPYC).", "Our DFT code, HSE06 single point (5 atoms, 128 k-points): 16 s on 16 vCPUs (Intel Xeon).", "Our DFT code, r²SCAN single point with band energies (5 atoms, 216 k-points, bands at 4 k-points): 5 s on 4 vCPUs (Intel Xeon).", "Our DFT code, r²SCAN DFPT permittivity and Born charges with their ground state (5 atoms, 5×5×5 k-mesh): 3.0 min on 4 vCPUs (Intel Xeon).", "Our DFT code, r²SCAN DFPT Γ-point phonons with their ground state (5 atoms, 5×5×5 k-mesh): 9.0 min on 4 vCPUs (Intel Xeon).", "pydefect, finite-size charge corrections, 13 runs: 2 to 3 s each on 4 vCPUs (AMD EPYC), summing to 36 s.", "Its runs, timed or not, include those on the perfect crystal, and the semilocal search for the defect's structures."]}}